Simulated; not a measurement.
{"material": "amorphous SiO₂/largely crystalline HfO₂ with an oxide layer of 50% Ba and 50% Tl", "family": "dipole layers between amorphous silica and largely crystalline hafnia", "design": {"dopant": "Tl", "codopant": "Ba", "share": 50}, "added_cations_1e14_per_cm2": {"Ba": 3.63, "Tl": 3.63}, "method": "Learned potentials made this structure. NEP89 quenched the two films, and PET-MAD relaxed them, and then, with every mass set to 25 u, melted the middle of the stack at 5000 K, held it at 3200 K for 4.5 ps, cooled it to 1400 K in 9 ps and then to 100 K, and relaxed it. r²SCAN at 500 eV (PAW, Γ point, dipole correction) then relaxed it for up to 12 steps, towards 0.12 eV/Å. Atoms tagged 0 stayed where the potentials put them, and those tagged 2 moved as one body. The undoped stacks' and crystalline oxides' values were calculated beforehand in the DFT code, with the same PAW files. A threshold shift is the vacuum step of a blank, which is the same stack with a layer of HfO₂, less this stack's.", "check_against_measurements": "This method missed its check: for six elements, differences between mean shifts were 0.32 V off, where 0.25 was allowed and predicting no change gives 0.44. That supports a large change's direction, and not its size. The other quantities are unchecked. No measured shift was compared for Ba. No measured shift was compared for Tl.", "limits": "There is no silicon channel, gate metal or fixed charge, and the layer was put at the interface by hand. The potentials have no explicit long-range electrostatics. PET-MAD's energies favour large dipoles more than r²SCAN's do, so it probably exaggerates differences between layers. The slab's free faces can set its gap. The melt's height is fixed by an assumed volume for each oxide, which the added thickness mostly repeats.", "note": "This is one small glass. Its step scatters from glass to glass by 0.6 to 1.2 V, depending on the layer, so only the mean of many is a prediction. A state's shares are as the DFT code divides it among the atoms, and another division would give other shares.", "zero_of_the_shifts": "The blank only adds HfO₂ to HfO₂, which should shift nothing, yet its vacuum step lies 0.26 ± 0.05 V from that of the stack with no layer, for an unknown cause. So the zero of these shifts is unsure by about that much, and those from the blank were mostly more negative than the measured ones.", "threshold_shift_of_all_cells_V": {"mean": -1.198, "standard_error": 0.087, "cells": 123, "mean_from_the_stack_with_no_layer": -0.944}, "r2SCAN": {"vacuum_step_hafnia_less_silica_eV": 0.79, "slab_gap_eV": 3.01, "highest_filled_state_shares": {"O": 0.77, "Si": 0.01, "Hf": 0.03, "Tl": 0.18, "Ba": 0.02}, "lowest_empty_state_shares": {"O": 0.41, "Si": 0.06, "Hf": 0.0, "Tl": 0.53, "Ba": 0.0}, "threshold_shift_V": -2.29, "largest_force_left_eV_per_angstrom": 0.843, "dopants": {"Ba": {"effective_coordination_number": 5.26, "oxygen_bond_angstrom": 2.704, "share_of_its_oxygens_on_Si": 0.47, "share_of_its_oxygens_on_Hf": 0.6}, "Tl": {"effective_coordination_number": 3.43, "oxygen_bond_angstrom": 2.597, "share_of_its_oxygens_on_Si": 0.71, "share_of_its_oxygens_on_Hf": 0.43}}, "Si_O_Si_bridges": 44, "oxygens_on_one_Si": 9, "O_O_bonds": 0}, "structure_from_the_learned_potentials": {"cell_angstrom": [10.5, 10.5, 29.0], "elements": "O Si O O O O Si O O O Si O O O Si O O Si O Si O Si O O O Si O Si Si O Si Si O O O O Si O O O O O Si O O O O O Si Si Si Si O O O O O O O O Si O O Si Si Si O O Si O Si O O Hf O Hf Hf Hf Hf O Hf O Hf Hf O O Hf O Hf O Hf O Hf O O Hf O O O Hf O Hf O O O O O O O O O O Hf O O O O O O O O O O O Hf Hf Hf O Hf O O Hf O O O O Hf O Hf O Hf O O O O Tl Ba O O Tl Ba Ba O O Tl O Ba Tl", "tags": "01010000100110100100010101110100001000111101111011010101101111101001001111221122122112121211222211111221222112212122211112221221111212111222212111111111111111", "positions_angstrom": [[2.121, 7.28, 5.025], [6.354, 8.364, 9.756], [10.264, 1.556, 7.76], [8.834, 7.386, 13.737], [2.691, 8.242, 7.514], [8.355, 8.876, 6.579], [4.831, 10.38, 5.909], [0.05, 10.174, 5.799], [5.898, 2.747, 12.189], [6.27, 8.581, 8.147], [0.687, 0.964, 6.536], [2.545, 8.946, 11.154], [1.609, 2.53, 9.544], [10.127, 7.461, 5.396], [1.737, 7.536, 11.203], [0.096, 8.623, 7.812], [5.405, 4.219, 6.175], [5.995, 5.477, 9.851], [1.073, 3.748, 7.365], [0.381, 2.865, 8.519], [3.674, 9.359, 5.33], [9.778, 4.188, 11.146], [3.021, 3.514, 5.502], [3.933, 9.935, 16.356], [0.8, 4.905, 5.041], [5.198, 0.251, 15.751], [6.489, 9.868, 15.474], [6.074, 1.693, 13.448], [0.868, 6.426, 5.609], [4.149, 5.32, 13.5], [1.425, 3.586, 5.789], [3.498, 0.993, 8.131], [4.831, 1.484, 5.434], [4.603, 10.494, 7.501], [6.927, 0.444, 12.826], [6.742, 6.724, 6.418], [9.913, 8.779, 6.35], [4.023, 2.496, 7.733], [3.475, 0.462, 9.634], [3.162, 3.675, 11.531], [7.399, 1.486, 10.443], [8.466, 3.453, 11.772], [6.857, 8.356, 6.661], [4.956, 5.519, 11.035], [2.562, 6.244, 11.622], [9.825, 3.717, 9.485], [6.745, 4.023, 9.922], [1.055, 6.288, 7.227], [3.706, 5.158, 11.988], [10.098, 6.651, 13.065], [1.317, 7.613, 8.117], [7.759, 0.169, 11.45], [0.813, 2.128, 5.386], [0.526, 7.811, 12.23], [2.126, 0.716, 7.279], [0.617, 3.579, 11.764], [1.836, 1.305, 11.835], [6.137, 9.443, 5.665], [7.332, 9.425, 10.476], [1.28, 7.267, 9.66], [3.89, 9.824, 10.776], [9.697, 5.7, 11.695], [6.883, 6.837, 9.993], [5.452, 5.758, 6.788], [7.085, 2.971, 11.116], [3.242, 7.932, 5.997], [4.287, 6.706, 6.181], [4.837, 8.626, 10.188], [4.372, 2.923, 6.19], [5.309, 5.519, 8.395], [1.879, 2.734, 11.188], [9.235, 0.053, 11.979], [4.441, 1.749, 19.651], [7.647, 5.411, 18.426], [2.509, 3.157, 21.954], [4.259, 4.571, 22.44], [4.308, 5.568, 17.916], [9.451, 3.141, 19.834], [4.259, 9.818, 22.453], [6.013, 5.683, 22.16], [6.018, 8.216, 19.64], [9.508, 3.154, 21.958], [0.759, 4.569, 22.44], [2.432, 8.098, 19.9], [0.592, 5.983, 14.153], [2.509, 0.431, 22.157], [9.583, 8.236, 19.903], [4.258, 8.445, 23.925], [0.718, 0.076, 18.21], [7.755, 3.196, 23.913], [4.028, 0.159, 18.37], [9.897, 1.457, 18.88], [9.51, 1.903, 23.542], [2.508, 8.405, 21.97], [4.256, 3.199, 23.911], [0.76, 9.817, 22.453], [7.756, 9.528, 20.349], [6.115, 6.804, 17.979], [6.958, 2.515, 14.533], [2.652, 3.11, 19.685], [0.484, 10.363, 16.33], [7.761, 4.569, 22.443], [0.759, 6.003, 23.971], [2.264, 1.403, 18.532], [4.26, 0.76, 23.97], [6.006, 3.159, 21.956], [6.007, 8.406, 21.97], [0.811, 3.811, 20.295], [7.718, 4.37, 20.315], [0.76, 0.759, 23.972], [0.762, 3.198, 23.911], [9.408, 4.434, 18.344], [2.509, 7.15, 23.549], [4.281, 4.27, 20.35], [7.765, 6.003, 23.974], [9.509, 0.426, 22.162], [6.011, 0.432, 22.16], [2.39, 9.259, 18.272], [7.633, 4.826, 16.408], [9.363, 9.417, 18.272], [6.069, 9.819, 18.427], [9.51, 5.681, 22.156], [9.507, 8.403, 21.968], [4.259, 6.004, 23.969], [5.95, 2.957, 19.981], [7.758, 9.817, 22.455], [6.01, 1.907, 23.54], [4.103, 7.026, 19.51], [6.402, 3.145, 16.36], [7.602, 1.8, 19.974], [4.901, 4.447, 16.155], [2.51, 1.908, 23.539], [4.221, 9.511, 20.214], [2.508, 5.683, 22.155], [0.722, 7.126, 19.574], [5.183, 1.448, 16.943], [7.913, 0.388, 18.59], [7.76, 0.758, 23.975], [9.511, 7.149, 23.549], [0.759, 8.444, 23.925], [6.011, 7.152, 23.551], [2.783, 4.263, 18.124], [7.754, 8.443, 23.927], [7.952, 7.061, 19.628], [4.455, 0.033, 12.037], [9.688, 3.369, 16.131], [1.832, 8.224, 15.733], [0.732, 9.635, 20.319], [4.817, 1.187, 14.378], [7.319, 1.417, 7.976], [2.481, 4.415, 15.16], [6.089, 6.586, 14.968], [3.442, 6.581, 16.542], [6.066, 4.084, 18.349], [2.628, 0.015, 13.496], [7.807, 1.818, 17.193], [8.889, 9.935, 14.566], [0.382, 10.38, 10.328]]}, "structure_after_r2SCAN": {"cell_angstrom": [10.5, 10.5, 29.0], "elements": "O Si O O O O Si O O O Si O O O Si O O Si O Si O Si O O O Si O Si Si O Si Si O O O O Si O O O O O Si O O O O O Si Si Si Si O O O O O O O O Si O O Si Si Si O O Si O Si O O Hf O Hf Hf Hf Hf O Hf O Hf Hf O O Hf O Hf O Hf O Hf O O Hf O O O Hf O Hf O O O O O O O O O O Hf O O O O O O O O O O O Hf Hf Hf O Hf O O Hf O O O O Hf O Hf O Hf O O O O Tl Ba O O Tl Ba Ba O O Tl O Ba Tl", "tags": "01010000100110100100010101110100001000111101111011010101101111101001001111221122122112121211222211111221222112212122211112221221111212111222212111111111111111", "positions_angstrom": [[2.121, 7.28, 5.025], [6.472, 8.337, 9.74], [10.264, 1.556, 7.76], [8.821, 6.93, 13.516], [2.691, 8.242, 7.514], [8.355, 8.876, 6.579], [4.831, 10.38, 5.909], [0.05, 10.174, 5.799], [5.788, 2.34, 11.946], [6.27, 8.581, 8.147], [0.687, 0.964, 6.536], [2.671, 8.983, 11.267], [1.58, 2.513, 9.555], [10.127, 7.461, 5.396], [1.833, 7.572, 11.209], [0.096, 8.623, 7.812], [5.405, 4.219, 6.175], [5.969, 5.349, 9.865], [1.073, 3.748, 7.365], [0.381, 2.865, 8.519], [3.674, 9.359, 5.33], [9.667, 4.06, 11.038], [3.021, 3.514, 5.502], [3.856, 8.917, 15.984], [0.8, 4.905, 5.041], [5.241, -0.847, 15.587], [6.404, 8.664, 15.163], [5.809, 0.952, 13.02], [0.868, 6.426, 5.609], [3.985, 5.205, 13.575], [1.425, 3.586, 5.789], [3.498, 0.993, 8.131], [4.831, 1.484, 5.434], [4.603, 10.494, 7.501], [6.791, -0.227, 12.376], [6.742, 6.724, 6.418], [9.913, 8.779, 6.35], [4.023, 2.496, 7.733], [3.482, 0.474, 9.642], [2.937, 3.707, 11.595], [7.554, 1.36, 10.356], [8.3, 3.492, 11.706], [6.857, 8.356, 6.661], [5.003, 5.246, 11.112], [2.771, 6.356, 11.547], [9.735, 3.642, 9.393], [6.676, 3.855, 9.815], [1.055, 6.288, 7.227], [3.671, 5.104, 12.036], [10.128, 6.353, 12.827], [1.317, 7.613, 8.117], [7.912, -0.037, 11.258], [0.813, 2.128, 5.386], [0.596, 7.681, 12.236], [2.126, 0.716, 7.279], [0.371, 3.275, 11.742], [1.892, 1.221, 11.861], [6.137, 9.443, 5.665], [7.743, 9.255, 10.151], [1.366, 7.342, 9.668], [3.942, 9.95, 10.856], [9.783, 5.622, 11.338], [6.789, 6.758, 10.036], [5.452, 5.758, 6.788], [7.011, 2.786, 11.044], [3.242, 7.932, 5.997], [4.287, 6.706, 6.181], [5.09, 8.881, 10.375], [4.372, 2.923, 6.19], [5.309, 5.519, 8.395], [1.769, 2.649, 11.223], [9.321, 0.024, 11.952], [4.222, 0.353, 19.433], [7.521, 4.034, 18.078], [2.358, 1.721, 21.53], [4.109, 3.136, 22.016], [4.149, 4.214, 17.655], [9.3, 1.721, 19.422], [4.108, 8.383, 22.029], [5.863, 4.248, 21.736], [5.903, 6.824, 19.284], [9.357, 1.718, 21.534], [0.608, 3.133, 22.016], [2.27, 6.688, 19.454], [0.626, 5.486, 13.732], [2.358, -1.004, 21.733], [9.426, 6.909, 19.462], [4.107, 7.009, 23.501], [0.593, -1.293, 17.802], [7.605, 1.76, 23.489], [3.906, -1.178, 18.124], [9.739, 0.054, 18.46], [9.359, 0.467, 23.118], [2.358, 6.97, 21.546], [4.105, 1.764, 23.487], [0.61, 8.381, 22.029], [7.628, 8.155, 19.907], [5.974, 5.441, 17.612], [6.915, 1.735, 14.015], [2.482, 1.728, 19.279], [0.496, 9.161, 15.885], [7.61, 3.133, 22.019], [0.608, 4.568, 23.547], [2.113, 0.024, 18.183], [4.109, -0.676, 23.546], [5.856, 1.723, 21.532], [5.856, 6.971, 21.546], [0.648, 2.42, 19.876], [7.56, 2.947, 19.907], [0.609, -0.677, 23.548], [0.611, 1.762, 23.487], [9.255, 3.006, 17.937], [2.359, 5.714, 23.125], [4.132, 2.922, 19.888], [7.614, 4.567, 23.55], [9.358, -1.01, 21.738], [5.861, -1.004, 21.736], [2.298, 7.923, 17.864], [7.522, 3.573, 16.047], [9.215, 8.068, 17.779], [5.916, 8.36, 18.016], [9.36, 4.246, 21.732], [9.357, 6.967, 21.545], [4.109, 4.569, 23.545], [5.766, 1.569, 19.54], [7.607, 8.381, 22.031], [5.859, 0.471, 23.117], [3.989, 5.643, 19.222], [6.217, 1.958, 15.877], [7.397, 0.423, 19.367], [4.737, 3.248, 15.738], [2.36, 0.472, 23.115], [4.083, 8.126, 19.835], [2.357, 4.248, 21.731], [0.547, 5.75, 19.17], [5.339, 0.158, 16.943], [7.733, -0.952, 17.99], [7.609, -0.678, 23.551], [9.36, 5.714, 23.125], [0.609, 7.009, 23.501], [5.86, 5.716, 23.127], [2.668, 2.809, 17.682], [7.604, 7.008, 23.503], [7.829, 5.678, 19.25], [4.414, 0.296, 12.1], [9.543, 2.147, 15.713], [2.105, 7.184, 15.186], [0.588, 8.239, 19.882], [4.994, 0.408, 14.484], [7.437, 1.527, 7.909], [2.33, 3.588, 14.86], [6.304, 5.737, 14.861], [3.067, 5.296, 16.503], [5.94, 2.734, 17.924], [2.311, -0.016, 13.856], [7.87, 0.402, 16.483], [8.791, 9.361, 14.372], [0.465, 10.346, 10.337]]}, "run_times": ["melt and quench of 2 cells with the learned potential PET-MAD, 64 runs (158 atoms): 1,939 to 5,186 s each on 4 vCPUs (AMD EPYC, Intel Xeon).", "r²SCAN relaxation, 123 runs (158 atoms): 122 to 1,612 s each on 16 vCPUs (AMD EPYC, Intel Xeon).", "HSE06 single point, 4 runs (158 atoms): 371 to 1,193 s each on 16 vCPUs (AMD EPYC, Intel Xeon)."]}